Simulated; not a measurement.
{"formula": "C7H5MnNO5", "space_group": "P2_1/c", "property": "refractive index and optical absorption", "method": {"name": "r²SCAN+rVV10 by independent particles, moved to HSE06's gap, without excitons, local fields, phonons or spin–orbit coupling", "program": "dft", "known_error": "We have no test on magnets, and in our tests on 54 other crystals with direct gaps over 1.2 eV, it missed the refractive index measured below the gap by 3% on average."}, "notes": ["In a magnet one shift for all transitions is crude, and those within an ion's own shell, which colour many such crystals, are missing.", "The onsets share the error of HSE06's gap. In our tests on eight chalcogenides of divalent manganese, HSE06 missed the measured gap by 0.3 eV on average, and was about 1 eV too narrow in the one oxide.", "The remaining notes are on the crystal's structure and ground state.", "Without a U, the gap in r²SCAN+rVV10 of a compound with moments on an open d shell can be several times too narrow.", "r²SCAN+rVV10 can choose the wrong magnetic order, or give one to a crystal that really has none."], "structure": {"cell": {"a": 6.528, "b": 14.673, "c": 9.281, "beta": 123.77}, "sites": [["N", "4e", 0.2255, 0.0897, 0.4657], ["H", "4e", 0.016, 0.654, 0.2669], ["H", "4e", 0.1706, 0.6466, 0.6052], ["H", "4e", 0.2107, 0.5107, 0.43], ["H", "4e", 0.3593, 0.6793, 0.5665], ["H", "4e", 0.4585, 0.013, 0.685], ["Mn", "4e", 0.3896, 0.2196, 0.6141], ["C", "4e", 0.0239, 0.5744, 0.793], ["C", "4e", 0.0449, 0.0883, 0.2965], ["C", "4e", 0.0616, 0.508, 0.2942], ["C", "4e", 0.1, 0.1627, 0.7934], ["C", "4e", 0.2184, 0.5734, 0.9677], ["C", "4e", 0.3094, 0.0098, 0.549], ["C", "4e", 0.3396, 0.66, 0.061], ["O", "4e", 0.1251, 0.1812, 0.9355], ["O", "4e", 0.1734, 0.2117, 0.7208], ["O", "4e", 0.3422, 0.6375, 0.6424], ["O", "4e", 0.364, 0.7205, 0.9725], ["O", "4e", 0.4106, 0.6673, 0.2163]], "relaxed_in": "r²SCAN+rVV10", "starting_structure": "a measured one from the Crystallography Open Database"}, "values": {"refractive_index_at_long_wavelengths": 1.76, "electronic_permittivity": 3.09, "refractive_index_at_589_nm": 1.8, "refractive_index_at_589_nm_by_polarisation": {"at 3° from a": 1.63, "nearly perpendicular to the ab plane": 1.87, "along b": 1.89}, "birefringence_at_long_wavelengths": 0.231, "birefringence_at_589_nm": 0.257, "abbe_number": 22, "onset_of_direct_absorption_at_1_per_μm_eV": 3.31, "onset_above_band_gap_eV": 0.0, "onset_of_direct_absorption_at_10_per_μm_eV": 5.0, "direct_absorption_at_589_nm_per_μm": 0, "efficiency_of_an_ideal_solar_cell_0.5_μm_thick_by_direct_absorption_percent": 2.2}, "ground_state": {"method": "r²SCAN+rVV10", "program": "dft", "energy_above_hull_meV_per_atom": 178, "magnetic_order": "antiferromagnetic"}, "notes_on_the_results": {"notes": ["Every transition is moved up by 1.60 eV, which makes the least direct gap 3.31 eV, as in HSE06. That is also its band gap.", "The transition across r²SCAN+rVV10's least direct gap is weak: its Kane energy 2|p|²/m is 0.03 eV, as a mean over polarisations. Several states lie at each end, and the Kane energy is summed over those at one end. The first transition at that point whose mean Kane energy is 1 eV or more lies 2.30 eV higher.", "The polarisations' onsets lie close together: their spread, from where one reaches 1 per μm to where all do, is 0.05 eV.", "Up to 10 eV, the mean ε₂, smoothed by 0.1 eV, has 6 peaks, of which the lowest in energy and the most prominent are 0.67 at 3.7 eV, 3.5 at 6.1 eV, 2.7 at 6.8 eV and 2.1 at 9.2 eV."]}, "run_times": {"this_property": ["HSE06 single point with band energies (152 atoms, 4 k-points, bands at 1 k-point, spin-polarised): 2.3 min on 32 vCPUs (AMD EPYC).", "r²SCAN+rVV10 single point with independent-particle optics (152 atoms, 32 k-points, 732 bands, k·p interpolation between the k-points, spin-polarised): 6.3 min on 16 vCPUs (AMD EPYC).", "r²SCAN+rVV10 single point with independent-particle optics (152 atoms, 32 k-points, 1 k-point for the optics, 234 empty bands, spin-polarised): 9.0 min on 16 vCPUs (AMD EPYC).", "Together these used 5.3 vCPU-hours."]}}